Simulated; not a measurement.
{"formula": "Sc11Pd4Al9", "space_group": "Cmmm", "property": "relaxed structure and formation energy", "method": {"name": "r²SCAN", "program": "dft", "known_error": "On alloys and other crystals with few anions or none in our tests, it missed measured formation enthalpies by 0.05 eV per atom and volumes by 1.5% on average. Its competing phases and elements may have used any of our builds. Put on one zero, their energies agreed within 0.13 meV per atom in nine of ten, but about one magnetic run in fifty ended in another state."}, "notes": ["A learned potential took the relaxation's first steps, and DFT finished it. No distortion of lower symmetry was looked for, except any that an order of spins or orbitals brings, so the crystal may be unstable against one.", "The hull is built from a list of measured and predicted phases of these elements, in the same method. Most of those were relaxed by a learned potential and then loosely by DFT, which in a few left the potential's cell as it was.", "In our tests the cohesive energies of 22 transition metals missed by 0.4 eV per atom on average, and a compound carries its elements' errors in proportion.", "The states at the Fermi level are averaged over about 0.1 eV.", "A label such as Sc1 counts that element's sites, in the structure's order.", "The formation energy is relative to hcp Sc (ferromagnetic in r²SCAN, unlike the real metal; the moments lower that metal by about 40 meV per Sc atom), fcc Pd (ferromagnetic in r²SCAN, unlike the real metal; the moments lower that metal by about 10 meV per Pd atom) and fcc Al.", "Our list of phases has no other structure of this formula, so none was compared."], "values": {"formation_energy_eV_per_atom": -0.677, "energy_above_hull_meV_per_atom": 0, "cohesive_energy_eV_per_atom": 4.55, "band_gap_eV": 0.0, "states_at_fermi_level_per_eV_per_atom": 0.47, "unenhanced_sommerfeld_coefficient_mJ_per_K2_per_mol_of_atoms": 1.1, "density_g_per_cm3": 4.26, "volume_Å3_per_atom": 18.91, "magnetic_order": "none", "dimensions_of_bonding": 3, "is_polar": false, "nearest_neighbours_Å": {"Sc–Pd": 2.66, "Al–Al": 2.78, "Pd–Al": 2.79, "Sc–Al": 2.93}, "neighbours": {"Sc1": "8 Al at 2.93 Å and 4 Sc (2 at 3.26 and 2 at 3.30 Å) [cuboctahedron]", "Sc2 and Sc4": "4 Pd at 2.71 to 2.73 Å, 6 Al at 3.04 to 3.14 Å and 2 Sc at 3.30 Å", "Sc3": "8 Al (4 at 3.02 and 4 at 3.13 Å) and 5 Sc (2 at 3.20, 1 at 3.26 and 2 at 3.30 Å)", "Sc5": "2 Pd at 2.66 Å (76° apart), 6 Al (2 at 2.96, 2 at 3.01 and 2 at 3.04 Å) and 4 Sc (1 at 3.09, 1 at 3.20 and 2 at 3.30 Å)", "Pd": "6 Sc (2 at 2.66, 2 at 2.71 and 2 at 2.73 Å) and 3 Al (1 at 2.79, 1 at 2.82 and 1 at 2.95 Å)", "Al1": "4 Pd at 2.95 Å, 8 Sc (4 at 3.13 and 4 at 3.14 Å) and 2 Al at 3.30 Å", "Al2": "3 Al (1 at 2.78 and 2 at 3.30 Å), 1 Pd at 2.82 Å and 8 Sc (2 at 3.01, 2 at 3.02 and 4 at 3.04 Å) [anticuboctahedron]", "Al3": "1 Pd at 2.79 Å, 3 Al (1 at 2.89 and 2 at 3.30 Å) and 8 Sc at 2.93 to 3.13 Å [anticuboctahedron]"}, "shortest_distances_of_other_pairs_Å": {"Pd–Pd": 3.3}, "lowest_mixture_of_other_formulas": [{"formula": "Sc6Pd5Al7", "space_group": "P6_3/mcm", "share_of_atoms": 0.6, "formation_energy_eV_per_atom": -0.864, "structure_is_by_analogy": true}, {"formula": "Sc2Al", "space_group": "P6_3/mmc", "share_of_atoms": 0.35, "formation_energy_eV_per_atom": -0.376, "structure_is_from": "the Materials Project"}, {"formula": "ScAl", "space_group": "Pbam", "share_of_atoms": 0.05, "formation_energy_eV_per_atom": -0.479, "structure_is_from": "OQMD"}], "energy_above_that_mixture_meV_per_atom": -3}, "structure": {"cell": {"a": 13.517, "b": 20.364, "c": 3.297}, "sites": [["Sc", "2a", 0, 0, 0], ["Sc", "4g", 0.302, 0, 0], ["Sc", "4i", 0, 0.1599, 0], ["Sc", "4i", 0, 0.3694, 0], ["Sc", "8p", 0.2356, 0.1748, 0], ["Pd", "8q", 0.1551, 0.398, 0.5], ["Al", "2c", 0.5, 0, 0.5], ["Al", "8q", 0.1028, 0.2638, 0.5], ["Al", "8q", 0.1436, 0.0708, 0.5]], "relaxed_in": "r²SCAN", "before_relaxation": {"source": "a calculated one from the Alexandria database", "space_group": "Cmmm", "cell": {"a": 13.552, "b": 20.445, "c": 3.299}, "sites": [["Sc", "2a", 0, 0, 0], ["Sc", "4g", 0.298, 0, 0], ["Sc", "4i", 0, 0.16, 0], ["Sc", "4i", 0, 0.3675, 0], ["Sc", "8p", 0.2344, 0.175, 0], ["Pd", "8q", 0.155, 0.3985, 0.5], ["Al", "2c", 0.5, 0, 0.5], ["Al", "8q", 0.1035, 0.2635, 0.5], ["Al", "8q", 0.142, 0.0714, 0.5]]}}, "notes_on_the_results": {"notes": ["The relaxed crystal is itself among the listed phases, one from Alexandria.", "No lower state came from starting with parallel or opposed spins. The first, coarse run had moments, which died in the relaxation."]}, "run_times": {"relaxation_and_ground_state": ["The learned potential PET-MAD, first guess at the structure, which DFT may not use (24 atoms): 12 s on 4 vCPUs (Intel Xeon).", "r²SCAN single point (24 atoms, 24 k-points, spin-polarised): 31 s on 4 vCPUs (AMD EPYC).", "r²SCAN single point, 13 runs: from 9 s (24 atoms, 99 k-points, light settings) to 2.0 min (48 atoms, 56 k-points, spin-polarised, light settings) on 16 vCPUs (AMD EPYC), summing to 7.3 min.", "r²SCAN relaxation, 2 runs (24 atoms, 99 k-points, spin-polarised, 5 steps): 52 to 61 s each on 16 vCPUs (AMD EPYC).", "r²SCAN single point with band energies (24 atoms, 108 k-points, bands at 111 k-points): 31 s on 16 vCPUs (AMD EPYC).", "Together these used 2.6 vCPU-hours."]}}